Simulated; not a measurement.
{"formula": "HfZn2Ga2", "space_group": "Cmcm", "property": "optical response and colour of a metal", "method": {"name": "r²SCAN", "program": "dft", "known_error": "In our tests on 21 metals, its reflectance near 633 nm missed the measured one by 4 percentage points in the median, but by 19 to 28 in copper, TiN and AuAl₂, and in an earlier test by 38 in VN."}, "notes": ["The spectrum is that of independent particles, without local fields or spin–orbit coupling. The free electrons' damping isn't calculated, but taken as 0.1 eV. The transitions between bands are smeared by 0.1 eV, and their lifetimes, which would smooth peaks and dips, are left out.", "A reflectance is a flat surface's at normal incidence, and the colour is that of its mirror reflection in daylight. They and ε are means over polarisations. The film is free-standing and has that mean ε, and the sunlight is AM1.5G. The sphere is far smaller than the wavelength, and a value for a range is a mean over photon energy. The dip is the lowest clear local minimum from 390 to 750 nm, and its place is only rough.", "The lowest plasmon is taken as the first energy at which ε₁ rises through zero with an ε₂ under 2, or under 5 if that zero is sharp. The strongest peak of energy loss can lie far higher. Over 8 eV ε₁ often grazes zero, so the plasmon can be many eV wide, and another zero could have counted. Its energy hasn't been tested against measurement."], "values": {"unscreened_plasma_energy_of_free_electrons_eV": 5.27, "least_unscreened_plasma_energy_over_polarisations_eV": 3.43, "polarisation_of_plasmon_and_onset": "along a", "lowest_plasmon_eV": 14.4, "interband_onset_eV": null, "reflectance_percent": {"450 nm": 54, "550 nm": 54, "633 nm": 55, "650 nm": 55}, "permittivity_at_633_nm": {"ε1": 2.3, "ε2": 24}, "dip_in_reflectance": {"wavelength_nm": 500, "reflectance_percent": 52}, "interband_ε2": {"0.5 eV": 36, "0.75 eV": 40, "1 eV": 38, "1.25 eV": 30, "1.5 eV": 27, "2 eV": 23, "3 eV": 23, "5 eV": 9.6}, "colour_CIELAB": {"L*": 78, "a*": 1, "b*": 0, "C*": 1}, "sunlight_absorbed_by_an_opaque_piece_percent": 39, "daylight_through_a_10_nm_film_percent": 19, "width_of_hyperbolic_range_eV": 0.0, "absorption_of_a_small_sphere_in_water_um2_per_um3": {"400 to 700 nm": 11, "700 to 1350 nm": 4.9}, "mean_interband_ε2_from_800_to_2500_nm": 35}, "structure": {"cell": {"a": 3.895, "b": 21.212, "c": 3.88}, "sites": [["Hf", "4c", 0, 0.1447, 0.25], ["Zn", "4c", 0, 0.5446, 0.25], ["Zn", "4c", 0, 0.9595, 0.25], ["Ga", "4c", 0, 0.3646, 0.25], ["Ga", "4c", 0, 0.7497, 0.25]], "relaxed_in": "r²SCAN", "starting_structure": "a calculated one from the Alexandria database"}, "ground_state": {"method": "r²SCAN", "program": "dft", "energy_above_hull_meV_per_atom": 38, "magnetic_order": "none"}, "notes_on_the_results": {"notes": ["The free electrons' plasma energy is 5.27 eV (6.3 along a, 3.4 along b and 5.6 along c). The plasmon is given for light polarised along a, where the crystal conducts best. That polarisation's ε₁ first rises through zero at 2.03 eV, but with an ε₂ of 17 that is too damped to count as a plasmon. The lowest zero that is sharp, or has little loss, is the plasmon at 14.40 eV.", "For light polarised along a, the ε₂ of the transitions between bands is already over 1 at 0.3 eV, the lowest energy that is looked at, so no onset is given. A clear window, in which it stays under 1 just above the plasmon, is looked for only where the plasmon lies under 5 eV.", "At 633 nm, by axis, ε is −1.0 + 18i along a, 3.7 + 31i along b and 4.2 + 22i along c. Depending on the polarisation, it reflects 53% along a, 59% along b and 52% along c, a contrast of 7 points.", "The absorption of a small sphere of it in water has no strong, clear peak between 0.5 and 5 eV, but rises to 48 μm² per μm³ by 5 eV. The sphere's plasmon needs ε₁ near −3.5 and a small ε₂.", "From 0.53 eV to 2.02 eV, ε₁ is negative for one polarisation and positive for another, and that is the widest of several such stretches. But to count as hyperbolic it has to be larger in size than ε₂ in both, and no such range is 0.05 eV wide. Within that stretch it comes nearest at 0.72 eV, where ε is −49 + 43i along a, 22 + 55i along b and −33 + 44i along c."]}, "run_times": {"this_property": ["r²SCAN single point with independent-particle optics (10 atoms, 432 k-points, 216-point k-mesh for the optics, 137 bands, k·p interpolation between the k-points): 2.0 min on 4 vCPUs (AMD EPYC)."]}}